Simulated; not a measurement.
{"formula": "Na3Sr2NbSe6", "space_group": "C2/m", "property": "relaxed structure and formation energy", "method": {"name": "r²SCAN+rVV10", "program": "dft"}, "notes": ["A learned potential took the relaxation's first steps, and DFT finished it. No distortion of lower symmetry was looked for, except any that an order of spins or orbitals brings, so the crystal may be unstable against one.", "The hull is built from a list of measured and predicted phases of these elements, in the same method. Most of those were relaxed by a learned potential and then loosely by DFT, which in a few left the potential's cell as it was.", "In our tests the cohesive energies of 22 transition metals missed by 0.4 eV per atom on average, and a compound carries its elements' errors in proportion.", "A label such as Na1 counts that element's sites, in the structure's order.", "Our list of phases has no other structure of this formula, so none was compared."], "caution": "Some of these results are doubtful; see the notes after them.", "structure": {"cell": {"a": 7.306, "b": 12.657, "c": 7.174, "beta": 110.29}, "sites": [["Na", "2a", 0, 0, 0], ["Na", "4g", 0, 0.3294, 0], ["Sr", "4h", 0, 0.1667, 0.5], ["Nb", "2d", 0, 0.5, 0.5], ["Se", "4i", 0.2889, 0, 0.7281], ["Se", "8j", 0.2247, 0.3536, 0.7348]], "relaxed_in": "r²SCAN+rVV10", "before_relaxation": {"source": "a calculated one from the Alexandria database", "space_group": "C2/m", "cell": {"a": 7.381, "b": 12.804, "c": 7.325, "beta": 110}, "sites": [["Na", "2a", 0, 0, 0], ["Na", "4g", 0, 0.3332, 0], ["Sr", "4h", 0, 0.1673, 0.5], ["Nb", "2d", 0, 0.5, 0.5], ["Se", "4i", 0.2869, 0, 0.7237], ["Se", "8j", 0.2231, 0.3542, 0.7314]]}}, "values": {"formation_energy_eV_per_atom": -1.511, "energy_above_hull_meV_per_atom": 56, "cohesive_energy_eV_per_atom": 4.03, "band_gap_eV": 0.97, "gap_is_direct": false, "least_direct_gap_eV": 1.13, "density_g_per_cm3": 4.33, "volume_Å3_per_atom": 25.92, "magnetic_order": "none", "dimensions_of_bonding": 3, "is_polar": false, "nearest_neighbours_Å": {"Nb–Se": 2.61, "Na–Se": 2.91, "Sr–Se": 3.03}, "neighbours": {"Na1": "6 Se (4 at 2.91 and 2 at 3.33 Å) [NaSe₆ octahedron, uneven bonds, angles 79 to 101°]", "Na2": "6 Se (2 at 2.93, 2 at 2.96 and 2 at 3.22 Å) [NaSe₆ octahedron, uneven bonds, angles 77 to 95°]", "Sr": "6 Se (4 at 3.03 and 2 at 3.05 Å) [SrSe₆ octahedron, angles 77 to 96°]", "Nb": "6 Se (2 at 2.61 and 4 at 2.65 Å) [NbSe₆ octahedron]", "Se1": "1 Nb at 2.61 Å, 3 Na (2 at 2.96 and 1 at 3.33 Å) and 2 Sr at 3.03 Å", "Se2": "1 Nb at 2.65 Å, 3 Na (1 at 2.91, 1 at 2.93 and 1 at 3.22 Å) and 2 Sr at 3.03 and 3.05 Å"}, "lowest_mixture_of_other_formulas": [{"formula": "Na3NbSe4", "space_group": "C2/m", "share_of_atoms": 0.667, "formation_energy_eV_per_atom": -1.157, "structure_is_by_analogy": true}, {"formula": "SrSe", "space_group": "Fm-3m", "share_of_atoms": 0.333, "formation_energy_eV_per_atom": -2.388, "structure_is_from": "the Materials Project"}], "energy_above_that_mixture_meV_per_atom": 56}, "notes_on_the_results": {"notes": ["Through its 6 Se, each Na shares edges with 6 Na, 4 Sr and 2 Nb, and corners with 4 Sr and 2 Nb. Through its 6 Se, Sr shares edges with 6 Na, 3 Sr and 3 Nb, and corners with 6 Na. Through its 6 Se, Nb shares edges with 6 Na and 6 Sr, and corners with 6 Na.", "The formation energy is relative to bcc Na, fcc Sr (ferromagnetic in r²SCAN+rVV10, unlike the real metal; the moments lower that metal by about 8 meV per Sr atom), bcc Nb and trigonal Se.", "No moments survive from a start with parallel spins.", "The band gap is indirect, from a point near k = (0.16, 0.16, −0.04) to the zone-boundary point k = (0.5, 0.5, −0.5). The least direct gap lies at Γ. Here k is in the reciprocal axes of the conventional cell.", "At its size, the gap in r²SCAN+rVV10 is typically 20 to 40% too narrow, by our tests, and can be under half the real one."], "on_the_method": {"known_error": "On compounds with a large volume per atom in our tests, it missed measured formation enthalpies by 0.06 eV per atom and volumes by 1.7% on average. Its competing phases and elements may have used any of our builds. Put on one zero, their energies agreed within 0.13 meV per atom in nine of ten, but about one magnetic run in fifty ended in another state."}}, "run_times": {"relaxation_and_ground_state": ["The learned potential PET-MAD, first guess at the structure, which DFT may not use (12 atoms): 11 s on 4 vCPUs (AMD EPYC).", "r²SCAN+rVV10 single point (12 atoms, 36 k-points, spin-polarised): 25 s on 4 vCPUs (Intel Xeon).", "r²SCAN+rVV10 single point (12 atoms, 135 k-points): 8 s on 16 vCPUs (Intel Xeon).", "r²SCAN+rVV10 relaxation (12 atoms, 36 k-points, 6 steps): 10 s on 16 vCPUs (Intel Xeon).", "r²SCAN+rVV10 single point with band energies, 2 runs (12 atoms, 36 k-points): 6 s (bands at 41 k-points) and 15 s (bands at 79 k-points) on 16 vCPUs.", "r²SCAN+rVV10 single point with band energies, 3 runs (12 atoms, 36 k-points): from 11 s (bands at 23 k-points) to 23 s (bands at 15 k-points) on 4 vCPUs, summing to 56 s.", "Together these used 17 vCPU-minutes."]}}